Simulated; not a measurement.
{"formula": "BaRhIn3", "space_group": "Cmmm", "property": "electric field gradients and quadrupole couplings", "method": {"name": "r²SCAN", "program": "dft", "known_error": "In our tests on 74 crystals, 83 quadrupole couplings of various elements lay typically 10% from the measured ones, and within 25% four times in five, though small ones can be far off."}, "notes": ["The gradients are for atoms at rest. Vzz is the tensor's principal value of largest size. A coupling is the size of eQVzz/h, for the isotope's tabulated quadrupole moment Q (Stone, IAEA, INDC(NDS)-0833, 2021). A site's number counts its element's sites in the structure's order.", "Spin–orbit coupling is left out, which can move the gradients at and beside In. In our tests it moved some heavy elements' by next to nothing, and Bi's in Bi₂Se₃ by over half."], "caution": "Some of these results are doubtful; see the notes after them.", "values": {"sites": {"Ba": {"Vzz_1e21_V_per_m2": -9.26, "asymmetry": 0.05, "isotope": "137Ba", "quadrupole_coupling_size_MHz": 52.8, "highest_NQR_line_MHz": 26.4}, "Rh": {"Vzz_1e21_V_per_m2": -2.99, "asymmetry": 0.47}, "In1": {"Vzz_1e21_V_per_m2": -24.8, "asymmetry": 0.18, "Vzz_axis": "along a (towards a neighbouring Rh)", "isotope": "115In", "quadrupole_coupling_size_MHz": 463, "highest_NQR_line_MHz": 77.0}, "In2": {"Vzz_1e21_V_per_m2": -21.1, "asymmetry": 0.85, "Vzz_axis": "along c", "isotope": "115In", "quadrupole_coupling_size_MHz": 394, "highest_NQR_line_MHz": 61.7}, "In3": {"Vzz_1e21_V_per_m2": 7.71, "asymmetry": 0.09, "Vzz_axis": "at 78° to its shortest bond (to Rh)", "isotope": "115In", "quadrupole_coupling_size_MHz": 144, "highest_NQR_line_MHz": 24.0}}}, "structure": {"cell": {"a": 8.55, "b": 13.949, "c": 4.365}, "sites": [["Ba", "4i", 0, 0.2817, 0], ["Rh", "4g", 0.3055, 0, 0], ["In", "2a", 0, 0, 0], ["In", "2c", 0.5, 0, 0.5], ["In", "8q", 0.1926, 0.1154, 0.5]], "relaxed_in": "r²SCAN", "starting_structure": "a calculated one from the Alexandria database"}, "ground_state": {"method": "r²SCAN", "program": "dft", "energy_above_hull_meV_per_atom": 56, "magnetic_order": "none"}, "notes_on_the_results": {"notes": ["By Löwdin's projections, In1's p orbital along the axis of Vzz holds 0.80 electrons, and the two across it 0.59 each on average; In2's p orbital along the axis of Vzz holds 0.87 electrons, and the two across it 0.63 each on average; In3's p orbital along the axis of Vzz holds 0.62 electrons, and the two across it 0.69 each on average. These counts move charge from anions to cations, so they compare only between sites with like neighbours, and to about 0.03 electron. In our tests such counts followed large changes of a gradient, but not always those of about 10%.", "At Ba and Rh, a coarser mesh of k-points may change the gradient by up to a quarter, or by 0.04 × 10²¹ V/m² where it is small.", "Where the asymmetry is near 1, Vzz's sign and axis say little."]}, "run_times": {"this_property": ["r²SCAN single point with electric field gradients, 2 runs (10 atoms): 16 s (768 k-points) and 26 s (1,536 k-points) on 16 vCPUs (AMD EPYC).", "r²SCAN single point (10 atoms, 360 k-points): 44 s on 4 vCPUs (AMD EPYC).", "Together these used 14 vCPU-minutes."]}}